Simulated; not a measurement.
{"formula": "CsMnTe2", "space_group": "C2/m", "property": "refractive index and optical absorption", "method": {"name": "r²SCAN+rVV10 by independent particles, moved to HSE06's gap, without excitons, local fields, phonons or spin–orbit coupling", "program": "dft", "known_error": "We have no test on magnets, and in our tests on 54 other crystals with direct gaps over 1.2 eV, it missed the refractive index measured below the gap by 3% on average."}, "notes": ["In a magnet one shift for all transitions is crude, and those within an ion's own shell, which colour many such crystals, are missing. If p, d or f levels of Te form a band edge, spin–orbit coupling mixes them, which can brighten a weak or forbidden transition, though not one that parity forbids, and can shrink the spread between polarisations.", "Spin–orbit coupling, which is left out, narrows the band gap by an estimated 0.09 eV, and may move the onsets by as much.", "HSE06 can hold up moments and open a false gap in a compound that is really a metal, as many with one d electron or a mixed valence are.", "The onsets share the error of HSE06's gap. In our tests on 44 magnetic insulators of 3d metals, HSE06 missed the measured gap, mostly an edge of absorption, by 0.7 eV on average, and was usually too wide.", "Coordinates of k are in the reciprocal axes of the conventional cell.", "The remaining notes are on the crystal's structure and ground state.", "r²SCAN+rVV10 can choose the wrong magnetic order, or give one to a crystal that really has none."], "caution": "Some of these results are doubtful; see the notes after them.", "values": {"refractive_index_at_long_wavelengths": 3.19, "electronic_permittivity": 10.2, "refractive_index_at_589_nm": 2.5, "refractive_index_at_589_nm_by_polarisation": {"at 12° from a": 2.18, "along b": 2.66, "at 31° from c": 2.7}, "birefringence_at_long_wavelengths": 1.193, "birefringence_at_589_nm": 0.521, "abbe_number": null, "onset_of_direct_absorption_at_1_per_μm_eV": 0.95, "onset_above_band_gap_eV": 0.61, "onset_of_direct_absorption_at_10_per_μm_eV": 1.0, "direct_absorption_at_589_nm_per_μm": 13, "efficiency_of_an_ideal_solar_cell_0.5_μm_thick_by_direct_absorption_percent": 4.9}, "structure": {"cell": {"a": 20.655, "b": 3.93, "c": 7.182, "beta": 109.32}, "sites": [["Cs", "4i", 0.0841, 0, 0.3357], ["Mn", "4i", 0.1789, 0, 0.8822], ["Te", "4i", 0.2638, 0, 0.2728], ["Te", "4i", 0.4136, 0, 0.1362]], "relaxed_in": "r²SCAN+rVV10", "starting_structure": "a calculated one from the Alexandria database"}, "ground_state": {"method": "r²SCAN+rVV10", "program": "dft", "energy_above_hull_meV_per_atom": 51, "magnetic_order": "antiferromagnetic"}, "notes_on_the_results": {"notes": ["Every transition is moved up by 0.18 eV, which makes the least direct gap 0.95 eV, as in HSE06. The band gap in HSE06 is 0.34 eV, and without phonons nothing is absorbed between the two.", "The transition across r²SCAN+rVV10's least direct gap, at a point near k = (0.91, 0.15, 0), is weak: its Kane energy 2|p|²/m is 0.87 eV, as a mean over polarisations. The first transition at that point whose mean Kane energy is 1 eV or more lies 2.39 eV higher. But absorption is strong just above that gap, so the transition across the least direct gap doesn't describe the edge.", "Some polarisation reaches 1 per μm at 0.95 eV, and at 1.09 eV all of them do, a spread of 0.14 eV. The first polarisation lies along b and the last at 43° from a, 90° apart.", "Up to 8 eV, the mean ε₂, smoothed by 0.1 eV, has peaks of 9.5 at 1.1 eV, 6.7 at 1.7 eV, 6.3 at 2.9 eV and 6.7 at 5.6 eV.", "Light of 589 nm lies above the direct gap, so the index there is the real part of a complex one, which we haven't tested and which can change fast with the wavelength. The mean index rises by 0.3947 from 656 to 486 nm, for an Abbe number of 3.9, which doesn't count, since the crystal absorbs at or near those wavelengths.", "Sunlight (AM1.5G) offers 68.0 mA/cm² above the band gap of 0.34 eV, of which a film 500 nm thick on a mirror, with no reflection at its front, absorbs 51.0 by direct transitions. With only the radiative loss of a perfect absorber with that gap, a film's efficiency would be 4.9%. With so indirect a gap a real film also absorbs with a phonon's help, as silicon does, and could be far more efficient.", "The remaining notes are on the crystal's structure and ground state.", "The crystal's relaxation began in space group P-1 with 8 atoms in the primitive cell, and ended within 0.03 Å of the higher symmetry of space group C2/m.", "Learned potentials relaxed some other structures of this formula and put them higher, and DFT didn't calculate them, so one may still be lower.", "Against the structure on which the magnetic orders were first compared, the lowest one's relaxation strains the crystal by up to 2.4% and shifts atoms by up to 0.08 Å.", "Calculated moments can open a gap as narrow as this crystal's in one that is really a metal, as r²SCAN's do in TaSe₂, though a real gap may also be wider."]}, "run_times": {"this_property": ["HSE06 single point with band energies, 7 runs (8 atoms, 30 k-points, spin-polarised): from 33 s to 97 s (both of those: bands at 15 k-points) on 16 vCPUs, summing to 6.1 min.", "PBEsol+U single point, 2 runs (8 atoms, 12 k-points, spin-polarised): 9 to 13 s each on 4 vCPUs (Intel Xeon).", "PBEsol+U search for the lowest filling of the orbitals (8 atoms, 12 k-points, spin-polarised, light settings): 9 s on 4 vCPUs (Intel Xeon).", "r²SCAN+rVV10 single point with independent-particle optics (8 atoms, 192 k-points, 96-point k-mesh for the optics, 114 bands, k·p interpolation between the k-points, spin-polarised): 1.9 min on 16 vCPUs (Intel Xeon).", "r²SCAN+rVV10 single point with independent-particle optics (8 atoms, 192 k-points, 1 k-point for the optics, 24 empty bands, spin-polarised): 2.4 min on 16 vCPUs (Intel Xeon).", "Together these used 2.8 vCPU-hours."]}}